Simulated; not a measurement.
{"formula": "Na3Mg2US6", "space_group": "C2/m", "property": "magnetic ground state among collinear orders", "method": {"name": "r²SCAN", "program": "dft", "known_error": "On compounds of Ce, Yb and the actinides in our tests, it told rightly whether a magnet has a net moment or is an antiferromagnet in 29 of 41, and gave moments to 30 of 43 that have no magnetic order. Its competing phases and elements may have used any of our builds. Put on one zero, their energies agreed within 0.13 meV per atom in nine of ten, but about one magnetic run in fifty ended in another state."}, "notes": ["The moments are spins alone, and a site's is that within a sphere whose radius is about 0.4 of its atom's shortest bond.", "A label such as S1 counts that element's sites, in the structure's order.", "The values with spin–orbit coupling rest on a further run, with no atom moved and the spins started along c. All the others leave it out. A small change in an actinide's spin doesn't show that the coupling matters little.", "A partly filled 5f shell has several states in r²SCAN, and a calculation can end in one that is up to 0.1 eV per atom above the lowest, with another gap and another ranking of the magnetic orders.", "The moments on uranium are the spins alone, without the orbital moment, which opposes the spin and is usually as large or larger. The real moments on uranium, and their order, may be quite different, or they may vanish.", "r²SCAN puts the filled 5f levels of uranium too high and the empty ones too low, so the real gap may be much wider than r²SCAN's.", "With spin–orbit coupling a gap in r²SCAN is usually too narrow, so it needn't be nearer the real one than the gap without."], "caution": "Some of these results are doubtful; see the notes after them.", "values": {"magnetic_order": "antiferromagnetic", "kind_of_order_is_decided_in_this_method": false, "net_moment_μB_per_formula_unit": 0.0, "site_moments_μB": {"U": [1.2, -1.2], "S1": [0.05, -0.05], "S2": [0.04, -0.04]}, "with_spin_orbit": {"sizes_of_spin_moments_μB": {"U": 1.1}}, "without_it_on_the_same_k_points": {"sizes_of_spin_moments_μB": {"U": 1.2}}, "list_of_orders": [{"order": "the ground state's order (spins opposed in none of the U–U pairs at 6.59 Å and all at 6.96 Å)", "energy_meV_per_magnetic_atom": -0.3}, {"order": "spins opposed in 2/3 of the U–U pairs at 6.59 Å and none at 6.96 Å", "energy_meV_per_magnetic_atom": -0.3}, {"order": "spins opposed in 2/3 of the U–U pairs at 6.59 Å and all at 6.96 Å", "energy_meV_per_magnetic_atom": -0.2}, {"order": "parallel spins", "energy_meV_per_magnetic_atom": 0}]}, "structure": {"cell": {"a": 6.594, "b": 11.422, "c": 6.957, "beta": 108.4}, "sites": [["Na", "2a", 0, 0, 0], ["Na", "4g", 0, 0.3323, 0], ["Mg", "4h", 0, 0.1666, 0.5], ["U", "2d", 0, 0.5, 0.5], ["S", "4i", 0.2414, 0, 0.72], ["S", "8j", 0.2395, 0.3338, 0.7207]], "relaxed_in": "r²SCAN", "starting_structure": "a calculated one from the Alexandria database"}, "ground_state": {"method": "r²SCAN", "program": "dft", "energy_above_hull_meV_per_atom": 0}, "notes_on_the_results": {"notes": ["By their coarse meshes of k-points, the list's energies can be several meV off.", "The lowest orders that were compared lie within 1 meV per magnetic atom of each other, so in this method the crystal would order only below about 10 K, if at all, unless other pairs of spins couple more strongly.", "The magnetic order is undecided, since the lowest states are too close to rank with confidence. One of them has a net moment of 1.0 μB per formula unit, and the values are for another. Spins are parallel out to 6.59 Å, and opposed in all of the U–U pairs at 6.96 Å and in all at 7.93 Å. The spins form alternating (001) layers, 6.6 Å apart. With its spins parallel, the net moment is 1.00 μB per formula unit, which counts the spin outside the spheres too.", "This is the lowest state found from seven collinear starts. The list's distances and energies, per U, are from rougher runs with fewer k-points, on the structure relaxed from parallel spins. With the full k-points, and relaxed only where that promised a gain, this state lies 0.3 meV per U below parallel spins. Relaxing this order promised next to no gain, so its structure is the one to which the parallel start relaxed. The gap depends on the order: in r²SCAN and on the same k-points, another state, with a net moment of 1.0 μB per formula unit, has a gap that is 0.07 eV narrower. The list leaves out the state without moments, which lies at +662."]}}